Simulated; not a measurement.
{"formula": "Mg2BN2Br", "space_group": "C2/c", "property": "infrared spectrum", "method": {"name": "r²SCAN, from the harmonic vibrations at Γ and the Born charges", "program": "dft", "known_error": "In our tests of r²SCAN on 200 measured infrared and Raman lines of 41 crystals, half of the frequencies were within 1.6% and nine in ten within 7%, soft ones worst, but no intensity was compared with a measurement."}, "notes": ["By symmetry, the optical modes are 8Ag + 10Bg, seen in Raman spectra alone; and 7Au + 8Bu, seen in infrared spectra alone.", "Only a few kinds of bond are examined in naming a mode's motion, so it may also stretch others.", "The lines are at their harmonic, transverse frequencies. Stability away from Γ wasn't calculated. Intensities are areas, averaged over directions and for a mole of the formula as it's written. A relative one has the largest as 100, and is null where symmetry forbids the line. Brackets give the direction of the field that is absorbed. Only the main shares of the kinetic energy are given.", "The remaining notes are on the crystal's structure and ground state.", "The gap in r²SCAN is typically 20 to 30% too narrow, by our tests."], "structure": {"cell": {"a": 9.143, "b": 6.618, "c": 6.49, "beta": 109.36}, "sites": [["Mg", "8f", 0.2421, 0.1029, 0.1637], ["B", "4e", 0, 0.8869, 0.25], ["N", "8f", 0.1549, 0.1126, 0.822], ["Br", "4e", 0, 0.3693, 0.25]], "relaxed_in": "r²SCAN", "starting_structure": "a calculated one from the Materials Project"}, "values": {"infrared_active_lines": 15, "strongest_line_cm-1": 1750, "its_intensity_km_per_mol": 2013, "total_intensity_km_per_mol": 4300, "highest_polar_longitudinal_frequency_cm-1": 1832, "lines": [{"frequency_cm-1": 67, "symmetry": "Bu (⊥ b)", "relative_intensity": 1, "raman_active": false, "kinetic_energy": "Br 52%, Mg 29%"}, {"frequency_cm-1": 72, "symmetry": "Bg", "relative_intensity": null, "raman_active": true, "kinetic_energy": "Br 83%"}, {"frequency_cm-1": 93, "symmetry": "Ag", "relative_intensity": null, "raman_active": true, "kinetic_energy": "Br 57%, Mg 35%"}, {"frequency_cm-1": 106, "symmetry": "Bg", "relative_intensity": null, "raman_active": true, "kinetic_energy": "Br 85%"}, {"frequency_cm-1": 130, "symmetry": "Ag", "relative_intensity": null, "raman_active": true, "kinetic_energy": "Mg 65%, Br 33%"}, {"frequency_cm-1": 148, "symmetry": "Au (∥ b)", "relative_intensity": 5, "raman_active": false, "kinetic_energy": "Br 48%, Mg 42%"}, {"frequency_cm-1": 149, "symmetry": "Bg", "relative_intensity": null, "raman_active": true, "kinetic_energy": "Mg 74%, Br 24%"}, {"frequency_cm-1": 153, "symmetry": "Bu (⊥ b)", "relative_intensity": 10, "raman_active": false, "kinetic_energy": "Mg 50%, Br 45%"}, {"frequency_cm-1": 164, "symmetry": "Au (∥ b)", "relative_intensity": 2, "raman_active": false, "kinetic_energy": "Mg 80%"}, {"frequency_cm-1": 172, "symmetry": "Ag", "relative_intensity": null, "raman_active": true, "kinetic_energy": "Mg 57%, N 24%"}, {"frequency_cm-1": 226, "symmetry": "Bu (⊥ b)", "relative_intensity": 5, "raman_active": false, "kinetic_energy": "Mg 59%, N 24%"}, {"frequency_cm-1": 235, "symmetry": "Bg", "relative_intensity": null, "raman_active": true, "kinetic_energy": "Mg 51%, N 29%"}, {"frequency_cm-1": 267, "symmetry": "Bg", "relative_intensity": null, "raman_active": true, "kinetic_energy": "Mg 44%, N 41%"}, {"frequency_cm-1": 285, "symmetry": "Ag", "relative_intensity": null, "raman_active": true, "kinetic_energy": "Mg 66%, N 26%"}, {"frequency_cm-1": 292, "symmetry": "Au (∥ b)", "relative_intensity": 0, "raman_active": false, "kinetic_energy": "Mg 77%, N 21%"}, {"frequency_cm-1": 380, "symmetry": "Bg", "relative_intensity": null, "raman_active": true, "kinetic_energy": "N 45%, Mg 33%, B 23%", "motion": "stretches Mg–N"}, {"frequency_cm-1": 384, "symmetry": "Bu (⊥ b)", "relative_intensity": 17, "raman_active": false, "kinetic_energy": "N 50%, Mg 31%, B 18%", "motion": "stretches Mg–N"}, {"frequency_cm-1": 384, "symmetry": "Ag", "relative_intensity": null, "raman_active": true, "kinetic_energy": "N 51%, Mg 39%", "motion": "stretches Mg–N"}, {"frequency_cm-1": 433, "symmetry": "Au (∥ b)", "relative_intensity": 7, "raman_active": false, "kinetic_energy": "Mg 48%, N 27%, B 25%", "motion": "stretches Mg–N"}, {"frequency_cm-1": 443, "symmetry": "Bu (⊥ b)", "relative_intensity": 10, "raman_active": false, "kinetic_energy": "N 39%, Mg 33%, B 28%", "motion": "stretches Mg–N"}, {"frequency_cm-1": 455, "symmetry": "Bg", "relative_intensity": null, "raman_active": true, "kinetic_energy": "Mg 48%, N 43%", "motion": "stretches Mg–N"}, {"frequency_cm-1": 460, "symmetry": "Bu (⊥ b)", "relative_intensity": 13, "raman_active": false, "kinetic_energy": "N 61%, Mg 35%", "motion": "stretches Mg–N"}, {"frequency_cm-1": 476, "symmetry": "Au (∥ b)", "relative_intensity": 1, "raman_active": false, "kinetic_energy": "N 65%, Mg 19%, B 16%", "motion": "turns BN₂ groups"}, {"frequency_cm-1": 491, "symmetry": "Bg", "relative_intensity": null, "raman_active": true, "kinetic_energy": "N 52%, Mg 28%, B 20%", "motion": "stretches Mg–N"}, {"frequency_cm-1": 499, "symmetry": "Ag", "relative_intensity": null, "raman_active": true, "kinetic_energy": "B 35%, Mg 33%, N 32%", "motion": "stretches Mg–N"}, {"frequency_cm-1": 629, "symmetry": "Au (∥ b)", "relative_intensity": 25, "raman_active": false, "kinetic_energy": "N 53%, B 42%", "motion": "bends BN₂ groups"}, {"frequency_cm-1": 629, "symmetry": "Bu (⊥ b)", "relative_intensity": 16, "raman_active": false, "kinetic_energy": "N 49%, B 47%", "motion": "bends BN₂ groups"}, {"frequency_cm-1": 636, "symmetry": "Ag", "relative_intensity": null, "raman_active": true, "kinetic_energy": "N 58%, B 36%", "motion": "bends BN₂ groups"}, {"frequency_cm-1": 650, "symmetry": "Bg", "relative_intensity": null, "raman_active": true, "kinetic_energy": "N 55%, B 44%", "motion": "bends BN₂ groups"}, {"frequency_cm-1": 1080, "symmetry": "Au (∥ b)", "relative_intensity": 0, "raman_active": false, "kinetic_energy": "N 100%", "motion": "stretches B–N symmetrically"}, {"frequency_cm-1": 1085, "symmetry": "Ag", "relative_intensity": null, "raman_active": true, "kinetic_energy": "N 100%", "motion": "stretches B–N symmetrically"}, {"frequency_cm-1": 1750, "symmetry": "Bu (⊥ b)", "relative_intensity": 100, "raman_active": false, "kinetic_energy": "B 73%, N 26%", "motion": "stretches B–N antisymmetrically"}, {"frequency_cm-1": 1757, "symmetry": "Bg", "relative_intensity": null, "raman_active": true, "kinetic_energy": "B 72%, N 28%", "motion": "stretches B–N antisymmetrically"}]}, "ground_state": {"method": "r²SCAN", "program": "dft", "energy_above_hull_meV_per_atom": 6, "magnetic_order": "none"}, "notes_on_the_results": {"notes": ["The Born charges, as means over directions and each element's atoms, are 2.11 for Mg, 1.35 for B, −2.18 for N and −1.21 for Br. A line's dipole needn't follow from the mean Born charges, since their principal values run from 0.25 to 3.18 for B, from −3.21 to −1.54 for N and from −1.54 to −0.86 for Br."]}, "run_times": {"this_property": ["r²SCAN DFPT Γ-point phonons, permittivity and Born charges with their ground state (12 atoms, 48 k-points, further k-points of its own for the field's response): 28 s on 16 vCPUs (Intel Xeon)."]}}